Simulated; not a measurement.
{"formula": "KY(SO4)2", "space_group": "P-3", "property": "orbital make-up of the electronic states", "method": {"name": "r²SCAN, with Löwdin's projections of the states", "program": "our DFT code", "known_error": "In our tests on 61 crystals, our DFT code and VASP agreed within 0.05 eV on a centre and 1 point on a share nine times in ten, but another choice of orbitals often changes a share by 10 to 60% of itself, and typically moves a centre by 0.1 eV, or by 0.3 for an early metal's d and 0.7 for a metal's p."}, "notes": ["Our DFT code projects the states on free atoms' orbitals, made orthogonal by Löwdin's method, and our own script averages over energy, so counts and shares are approximate.", "A shell's centre is the mean energy of the middle 80% of its filled states, over all its element's atoms, and its marks are the means around their 10% and 90% points. Its count includes its share of the bonds, so a formally empty shell has one too.", "What a shell has below the lowest energy that is counted, as in the 2s bands of N, O and F, is left out, so its count can be short.", "Energies are from the valence-band top, and states are counted down to −12 eV, or −17 for K 3p. A shell may have gaps between its marks, so its centre is a mean and needn't be a level. Weight in a distant band can pull a mark far out, and the centre too.", "The shares of the highest filled and the lowest empty state are means over any states that are degenerate with them. Those within 0.3 eV can differ, since a flatter band nearby can outweigh that state.", "The rest of the states lies in shells that aren't named, such as most elements' outer s, or in no orbital, as between the atoms. At the lowest empty state it is so large that the named shells are a poor description. Most metals' empty p shells aren't projected on, so their neighbours' counts and shares take in part of that weight.", "The d shell of Y is wide enough to take in part of the neighbours' states, so its weight in the filled states can be too high.", "The remaining notes are on the crystal's structure and ground state.", "The gap in r²SCAN is typically 20 to 30% too narrow, by our tests."], "caution": "The crystal's structure or ground state is in some doubt; see the notes after the results.", "values": {"filled_shells": {"K 3p": {"electrons_per_atom": 6.0, "centre_eV": -10.81, "lower_mark_eV": -10.9, "upper_mark_eV": -10.8}, "Y 4d": {"electrons_per_atom": 1.1, "centre_eV": -4.07, "lower_mark_eV": -8.3, "upper_mark_eV": -0.6}, "S 3p": {"electrons_per_atom": 1.2, "centre_eV": -5.9, "lower_mark_eV": -6.6, "upper_mark_eV": -3.7}, "O 2p": {"electrons_per_atom": 4.9, "centre_eV": -2.56, "lower_mark_eV": -6.5, "upper_mark_eV": -0.2}}, "shares_within_0.3_eV_of_the_valence_band_top_percent": {"O 2p": 98, "Y 4d": 1, "the rest": 1}, "shares_within_0.3_eV_of_the_conduction_band_bottom_percent": {"Y 4d": 81, "O 2p": 6, "S 3p": 5, "the rest": 8}, "shares_of_the_highest_filled_state_percent": {"O 2p": 98, "the rest": 1}, "shares_of_the_lowest_empty_state_percent": {"Y 4d": 46, "O 2p": 4, "S 3p": 3, "the rest": 46}}, "structure": {"cell": {"a": 5.205, "c": 7.959}, "sites": [["K", "1a", 0, 0, 0], ["Y", "1b", 0, 0, 0.5], ["S", "2d", "1/3", "2/3", 0.2576], ["O", "2d", "1/3", "2/3", 0.0761], ["O", "6g", 0.1013, 0.3744, 0.3246]], "relaxed_in": "r²SCAN", "starting_structure": "a calculated one from the Alexandria database"}, "ground_state": {"method": "r²SCAN", "program": "our DFT code", "energy_above_hull_meV_per_atom": 26, "magnetic_order": "none"}, "notes_on_the_results": {"notes": ["The highest energy at which K 3p holds most of the states is −10.76 eV, and the next band begins 1.60 eV above that.", "The remaining notes are on the crystal's structure and ground state.", "The crystal lies 26 meV per atom above another structure of this formula, one built by analogy with a form of KNdS₂O₈, in space group P-1."]}, "run_times": {"this_property": ["Our DFT code, r²SCAN single point with density of states (12 atoms, 144 k-points, 1,008-point k-mesh for the density of states): 18 s on 16 vCPUs (Intel Xeon)."]}}